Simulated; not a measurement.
{"formula": "BaAl2O(BO3)2", "space_group": "R32", "property": "Bader charges", "method": {"name": "r²SCAN, with Bader's analysis of the density", "program": "our DFT code", "known_error": "In our tests on over 100 crystals, our DFT code's and VASP's mean charges of an element differed by 0.01 e in the median, and by about 0.3 e at most, in perchlorates, where our DFT code's match a calculation with all the electrons."}, "notes": ["A Bader charge is not an oxidation state: in a salt it's usually smaller, and in an alloy it also counts how the atoms share the space.", "Our own script averages the atoms' charges, and gives any maximum of the density on a bond between two like atoms of a non-metal or metalloid to those atoms.", "The remaining notes are on the crystal's structure and ground state.", "The gap in r²SCAN is typically 20 to 30% too narrow, by our tests."], "structure": {"cell": {"a": 5.022, "c": 24.523}, "sites": [["Ba", "3a", 0, 0, 0], ["Al", "6c", 0, 0, 0.4315], ["B", "6c", 0, 0, 0.2632], ["O", "3b", 0, 0, 0.5], ["O", "18f", 0.0269, 0.5749, 0.9328]], "relaxed_in": "r²SCAN", "starting_structure": "a calculated one from the Materials Project"}, "values": {"mean_charges_e": {"Ba": 1.68, "Al": 2.59, "B": 2.43, "O": -1.67}, "mean_basin_volumes_Å3": {"Ba": 24.1, "Al": 3.6, "B": 1.6, "O": 18.4}}, "ground_state": {"method": "r²SCAN", "program": "our DFT code", "energy_above_hull_meV_per_atom": 18, "magnetic_order": "none"}, "notes_on_the_results": {"notes": ["The basins leave out 9% of the cell, where the density is under 0.001 electrons per bohr³."]}, "run_times": {"this_property": ["Our DFT code, r²SCAN single point with Bader charges (12 atoms, 256 k-points): 9 s on 4 vCPUs (AMD EPYC)."]}}